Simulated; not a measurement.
{"formula": "Zr12Co6Sb", "space_group": "Im-3", "property": "a calculation that gave no result", "of": {"calculation": "magnetocrystalline anisotropy", "settings": {"functional": "r2SCAN", "self-consistent": false}}, "method": {"name": "magnetocrystalline anisotropy, for the crystal as relaxed in r²SCAN", "program": "dft"}, "notes": ["The remaining notes are on the crystal's structure and ground state.", "r²SCAN puts the magnetic metals Cr, Fe and Co too low in energy beside many of their compounds, so one that has been made can seem unstable, most of all where that element is among its competing phases."], "caution": "The crystal's structure or ground state is in some doubt; see the notes after the results.", "structure": {"cell": {"a": 9.012}, "sites": [["Zr", "24g", 0, 0.1851, 0.3043], ["Co", "12e", 0.1382, 0, 0.5], ["Sb", "2a", 0, 0, 0]], "relaxed_in": "r²SCAN", "starting_structure": "a calculated one from the Alexandria database"}, "ground_state": {"method": "r²SCAN", "program": "dft", "energy_above_hull_meV_per_atom": 135, "magnetic_order": "ferromagnetic", "kind_of_order_is_decided_in_this_method": false}, "notes_on_the_results": {"notes": ["No orbital moments are given, since the spins' response to spin–orbit coupling could not be solved. By its cubic symmetry the crystal has no anisotropy of second order.", "The remaining notes are on the crystal's structure and ground state.", "DFT often gives a metal weak moments that the real one lacks, so this one's may not be real."]}, "run_times": {"this_calculation": ["r²SCAN single point with force-theorem magnetic anisotropy, stopped by an error (19 atoms, 5×5×5 k-mesh, spin-polarised): 71 s on 16 vCPUs (Intel Xeon)."]}}